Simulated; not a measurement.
{"formula": "MgCrP2O7", "space_group": "C2", "property": "altermagnetism and spin splitting", "method": {"name": "r²SCAN+U (U = 1 eV on Cr)", "program": "dft", "known_error": "Its classing of a given order agreed with a second analysis for all 137 antiferromagnets in our tests, so it is as sure as the calculated order and structure."}, "notes": ["These values belong to the calculated collinear order, which may well not be the real one, and another order would have others.", "The remaining notes are on the crystal's structure and ground state.", "In our tests on oxides, the gap in r²SCAN with a U missed measured ones by 0.5 eV on average, and was about as often too wide as too narrow.", "r²SCAN+U can choose the wrong magnetic order, or give one to a crystal that really has none."], "caution": "The crystal's structure or ground state is in some doubt; see the notes after the results.", "structure": {"cell": {"a": 6.637, "b": 8.337, "c": 4.529, "beta": 105.02}, "sites": [["Mg", "2a", 0, 0, 0], ["Cr", "2a", 0, 0.3773, 0], ["P", "4c", 0.208, 0.677, 0.4098], ["O", "2b", 0, 0.6277, 0.5], ["O", "4c", 0.1268, 0.1865, 0.284], ["O", "4c", 0.1859, 0.8339, 0.2429], ["O", "4c", 0.2372, 0.5343, 0.2115]], "relaxed_in": "r²SCAN+U (U = 1 eV on Cr)", "starting_structure": "a calculated one from the Materials Project"}, "values": {"is_altermagnet": false, "largest_spin_moment_within_a_sphere_μB": 3.21}, "ground_state": {"method": "r²SCAN+U", "program": "dft", "energy_above_hull_meV_per_atom": 25, "magnetic_order": "antiferromagnetic", "kind_of_order_is_decided_in_this_method": false}, "notes_on_the_results": {"notes": ["In the calculated order, spins are opposed in all of the Cr–Cr pairs at 4.53 Å and in all at 5.33 Å. The real crystal's pattern can be another.", "It isn't an altermagnet, since a translation takes one spin's atoms to the other's, which makes the two spins' bands the same at every k-point. None of the orders that were searched is one.", "The remaining notes are on the crystal's structure and ground state.", "Another structure of this formula, one from the Materials Project in space group P-1, lies 14 meV per atom below the crystal.", "The magnetic order is undecided, since the lowest states are too close to rank with confidence."]}}